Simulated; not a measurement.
{"formula": "Y6PtSe5", "space_group": "C2/m", "property": "surface energy and work function", "of": {"face": "(0 1 0)", "termination": "Se, with Se at 0.12 Å and 2 Y at 0.20 Å beneath it as cut"}, "method": {"name": "r²SCAN on a slab", "program": "dft", "known_error": "In our r²SCAN tests, work functions were 0.2 eV too low on average and up to 0.7 (37 faces of 16 crystals), and five elements' mean surface energies within 21% of measurement; compounds' are untested."}, "notes": ["The surface stress is rough: in our test on one face of a metal, it went from 0.8 to 1.9 N/m with the mesh and the thickness.", "The cut breaks 16.8 Y–Se (2.91 to 2.98 Å) bonds per nm², for the two new faces together.", "The slab is bare and stoichiometric. A learned potential (PET-OMat) chose its cut and starting positions, from which r²SCAN relaxed it. A reconstruction may have been missed, and no other thickness was tried.", "The values leave out spin–orbit coupling."], "structure": {"cell": {"a": 7.13, "b": 12.326, "c": 7.107, "beta": 109.58}, "sites": [["Y", "4i", 0.2369, 0, 0.7583], ["Y", "8j", 0.2368, 0.1586, 0.2378], ["Pt", "2a", 0, 0, 0], ["Se", "2d", 0, 0.5, 0.5], ["Se", "4g", 0, 0.3343, 0], ["Se", "4h", 0, 0.1751, 0.5]], "relaxed_in": "r²SCAN", "starting_structure": "a calculated one from the Alexandria database", "slab": {"atoms": 24, "thickness_A": 12.3, "surface_cell": {"a": 7.11, "b": 7.13, "gamma": 70.4}}}, "values": {"surface_energy_J_per_m2": 0.88, "work_function_eV": 2.73, "tensile_surface_stress_averaged_over_directions_N_per_m": 0.0, "outer_atoms_move_out_from_slab_middle_A": {"Se": 0.0}}, "ground_state": {"method": "r²SCAN", "program": "dft", "energy_above_hull_meV_per_atom": 0, "magnetic_order": "none"}, "run_times": {"this_property": ["The learned potential PET-OMat, first guess at the structure, which DFT may not use (12 atoms): 8 s on 4 vCPUs (Intel Xeon).", "The learned potential PET-OMat, screening and relaxations of candidate slabs, 3 runs (at most 112 atoms): from 26 s (1 face) to 3.3 min (17 faces) on 16 vCPUs (AMD EPYC), summing to 4.3 min.", "r²SCAN relaxation in a fixed cell, 3 runs (cell with vacuum, 5 steps): from 37 s (24 atoms, 36 k-points) to 79 s (48 atoms, 16 k-points) on 16 vCPUs (AMD EPYC), summing to 2.8 min.", "r²SCAN single point, 6 runs: from 34 s (24 atoms, 64 k-points, cell with vacuum) to 2.7 min (48 atoms, 35 k-points, cell with vacuum) on 16 vCPUs, summing to 7.8 min.", "Together these used 4.0 vCPU-hours.", "These runs were for 3 cuts of its faces together."]}}